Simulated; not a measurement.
{"step": "PF3* → PF2* + F*", "face": "Mo₅Si₃(110)", "about": "Part of a network of reactions for the thermal atomic layer deposition of Mo5Si3 on itself. The slab was cut from the crystal at rev-vdW-DF2's lattice (a = 9.661, c = 4.905 Å), and is 6.8 Å thick, with its lowest 39% of atoms held and Si outermost. In rev-vdW-DF2 it had the lowest surface energy of 18 endings of 3 low-index faces that aren't polar, each in its smallest cell, at chemical potentials midway between those of the film's equilibria with its two neighbouring solids. In rev-vdW-DF2's tests of this slab with Cl, CO and an adatom, a finer k-mesh than the energies' moved an energy of adsorption by up to 0.01 eV (0.7%), a wider cell (where the site was the same) by 0.010 eV (0.5%), and more held layers by 0.11 eV (5.8%), where the percentages are of those energies' mean size.", "method": "Plane-wave PAW DFT in our DFT code. rev-vdW-DF2 made the structures and vibrations, from starts that learned potentials proposed, and r²SCAN+rVV10, optB88-vdW and RPBE are single points on those structures. optB88-vdW is close kin to rev-vdW-DF2, so their agreement shows little, and RPBE has no dispersion, so it binds large fragments too weakly. A star marks what is adsorbed. Each fragment is alone in its cell on a clean face, where a film that grows is crowded and rough. Energies are electronic, with no zero-point energy unless they say so. The slab is Mo30Si24, with its lowest 21 atoms held, in a cell of 1.01 nm² by 22.5 Å, with a dipole correction. Its k-mesh is 2×2 shifted for structures and 3×3 for energies, which are extrapolated from a Gaussian smearing of 0.2 eV. Each energy had a search for lower electronic states. rev-vdW-DF2's also tested for a magnet, and the other methods have spin only where it found one. Wavenumbers are with the slab held still, so by the reduced mass the stretch of a bond to one of its atoms is too low, by up to about half where that atom is much the lighter. Reactants and products are each at their lowest found, and apart, from runs that aren't among those timed here. Free molecules and solids were relaxed in rev-vdW-DF2 too, in cells and meshes of their own, and each method has one cutoff for them and the slab. Atoms count as bonded within 1.22 times the sum of their covalent radii plus 0.1 Å, and hollows of different stacking aren't told apart.", "search": "The learned potential PET-MAD began 18 scans and 40 guesses with the bonds half made, and refined the lowest, which it also tried at 24 other places. Another learned potential climbed from 32 copies of the lowest tops. DFT tried 2 of the lowest paths, and a lower one may exist. Moves between sites and conformers are taken to be faster than the step. One calculator jumped between all these structures, which is the likely cause of any warning on its trajectory's energy.", "known_errors": ["Against 15 barriers of small molecules on Ru, Rh, Ir and NiAl, derived from measurements (three are those of functionals that match molecular beams, one of them RPBE), the mean absolute error was 0.41 eV (46% of the mean size) in rev-vdW-DF2, 0.50 (55%) in r²SCAN+rVV10, 0.35 (39%) in optB88-vdW and 0.16 (18%) in RPBE. On average rev-vdW-DF2 put the 7 from the gas 0.56 eV (77%) too low, the 5 splittings on the surface 0.29 eV (31%) too low and the 3 recombinations 0.28 eV (22%) too high. In rev-vdW-DF2, 29 differences between them of over 0.2 eV (0.87 on average) were 58% off, and 86% had the right sign. So rev-vdW-DF2 missed our pass mark (0.2 eV and 25%, with differences under 50% off and 85% right in sign). RPBE met it. Trends between faces are barely tested. No measured case had a halogen, a precursor or a large ligand, or was on Mo or a silicide.", "A random 162 steps were searched again on PET-MAD alone, about three times as hard and from another seed. In rev-vdW-DF2 its top was over 0.1 eV lower (about 14% of a typical barrier) in 24, and that much higher in 11. Only 10 of the lower ones were converged saddles that lead to the products, and those were at most 0.5 eV lower.", "As a test of the program alone, VASP made r²SCAN+rVV10 single points on the same structures for 1099 steps of smaller fragments without spin. Its barriers differed from our DFT code's by a mean 0.004 eV (0.6% of their mean size), and by at most 0.03."], "outcome": "The top is a saddle that was converged on DFT's forces, with a negative curvature along its mode. DFT relaxations from its two sides gave the structures before and after it. Those could stop at 0.05 eV/Å, so either may be a shelf and no true minimum.", "top_above_the_reactants_eV": {"rev-vdW-DF2": 0.84, "r²SCAN+rVV10": 0.93, "optB88-vdW": 0.88, "RPBE": 0.87, "range": "0.09 eV, 10% of their mean size (0.09 eV without RPBE)"}, "top_above_the_free_molecule_eV": {"rev-vdW-DF2": -0.39, "r²SCAN+rVV10": -0.57, "optB88-vdW": -0.36, "RPBE": 0.26, "range": "0.83 eV, 210% of their mean size (0.21 eV without RPBE)", "signs": "differ, but only by RPBE's"}, "reaction_energy_eV": {"rev-vdW-DF2": -1.05, "r²SCAN+rVV10": -1.02, "optB88-vdW": -1.05, "RPBE": -1.06, "range": "0.04 eV, 4% of their mean size (0.03 eV without RPBE)", "signs": "agree"}, "rates": {"about": "By transition-state theory, at kT/h over the highest in free energy of the top and the two sides, with no tunnelling, diffusion or count of equivalent paths. Where two fragments meet, a constant is per site, and is to be multiplied by both coverages. The adsorbate's atoms vibrate harmonically on a rigid slab, with imaginary modes and those under 50 cm⁻¹ raised to that, which understates the entropy of what is loosely bound.", "°C": [200, 300, 400], "forward": {"rev-vdW-DF2_zero_point_change_to_the_top_eV": -0.03, "rev-vdW-DF2_prefactor_over_the_top_at_300_°C_per_s": "2.5e+12", "log10_rate_constant_per_s": {"rev-vdW-DF2": [3.8, 5.3, 6.4], "r²SCAN+rVV10": [2.8, 4.5, 5.7], "optB88-vdW": [3.4, 5.0, 6.1], "RPBE": [3.5, 5.0, 6.2], "range": [1.0, 0.8, 0.7], "range_without_RPBE": [1.0, 0.8, 0.7]}}, "backward": {"rev-vdW-DF2_zero_point_change_to_the_top_eV": -0.01, "rev-vdW-DF2_prefactor_over_the_top_at_300_°C_per_s": "3.7e+12", "log10_rate_constant_per_s": {"rev-vdW-DF2": [-7.5, -4.0, -1.5], "r²SCAN+rVV10": [-8.2, -4.6, -2.0], "optB88-vdW": [-7.9, -4.3, -1.8], "RPBE": [-7.9, -4.3, -1.8], "range": [0.7, 0.6, 0.5], "range_without_RPBE": [0.7, 0.6, 0.5]}}, "from_the_gas": {"about": "Of an ideal gas that is trapped at every collision, and then either leaves or takes this step, on 15 sites a nm².", "collisions_per_site_and_s_at_10_Pa": [8600.0, 7800.0, 7200.0], "log10_chance_per_collision": {"rev-vdW-DF2": [-0.7, -1.2, -1.5], "r²SCAN+rVV10": [0.0, -0.2, -0.4], "optB88-vdW": [-1.0, -1.5, -1.8], "RPBE": [-7.6, -6.9, -6.4], "range": [7.6, 6.7, 6.0], "range_without_RPBE": [1.0, 1.3, 1.4]}}}, "in_rev-vdW-DF2": {"apart": {"PF3*": "P to 1 Mo", "F*": "F to 1 Si", "PF2*": "P to 2 Mo"}, "along_the_path": {"before": {"eV_against_the_top_on_the_structures_mesh": -0.82, "parting_P2–F4_Å": 1.59, "bonded": "P to 1 Mo"}, "top": {"eV_against_the_top_on_the_structures_mesh": 0.0, "parting_P2–F4_Å": 1.93, "bonded": "P to 1 Mo and 1 Si; F to 1 Si"}, "after": {"eV_against_the_top_on_the_structures_mesh": -1.94, "parting_P2–F4_Å": 3.8, "bonded": "P to 2 Mo; F to 1 Si"}}, "at_the_top": {"bonds_to_the_slab_Å": {"P2–Mo(s)": [2.25], "P2–Si(s)": [2.79], "F4–Si(s)": [1.94]}, "own_bonds_Å": {"F1–P2": 1.58, "P2–F3": 1.58, "P2–F4": 1.93}, "bader_charge_e": -0.6, "bader_charges_e": {"F1": -0.79, "P2": 1.77, "F3": -0.79, "F4": -0.8}, "work_function_eV": {"clean": 4.92, "with_it": 4.95}, "d_band_centre_of_the_bonded_atoms_when_clean_eV": -0.32, "largest_move_of_a_slab_atom_Å": 0.21, "wavenumbers_cm-1": "220i 52 84 109 187 224 266 300 391 474 811 833", "structure_Å": "F1 0.00 0.00 2.63; P2 -0.81 0.59 1.41; F3 -2.15 0.83 2.20; F4 -0.24 2.37 1.86; Mo(s) -0.47 0.40 -0.81; Si(s) 0.04 2.85 0.00"}}, "notes": ["No barrier was sought between the gas and its adsorbed state."], "run_times": ["a search for a fragment's poses with the learned potential PET-MAD (58 atoms): 583 s on 16 vCPUs (AMD EPYC).", "a search for a step's saddles with the learned potential PET-MAD (58 atoms): 691 s on 16 vCPUs (AMD EPYC).", "rev-vdW-DF2 search for a saddle and its ends in our DFT code, with the learned potential PET-MAD choosing the steps (58 atoms): 473 s on 16 vCPUs (Intel Xeon).", "rev-vdW-DF2 relaxation of a slab in our DFT code (54 atoms): 20 s on 16 vCPUs (AMD EPYC).", "rev-vdW-DF2 single point on a slab in our DFT code, with a search for lower electronic states, 3 runs (54 to 58 atoms): 14 to 303 s each on 16 vCPUs (AMD EPYC, Intel Xeon).", "r²SCAN+rVV10 single point on a slab in our DFT code, with a search for lower electronic states, 2 runs (54 to 58 atoms): 88 to 105 s each on 16 vCPUs (AMD EPYC, Intel Xeon).", "optB88-vdW single point on a slab in our DFT code, with a search for lower electronic states, 2 runs (54 to 58 atoms): 19 to 67 s each on 16 vCPUs (AMD EPYC, Intel Xeon).", "RPBE single point on a slab in our DFT code, with a search for lower electronic states, 2 runs (54 to 58 atoms): 16 to 35 s each on 16 vCPUs (AMD EPYC).", "searches for saddles and their ends with a learned potential, and not DFT (58 atoms): 22 s on one shared H100.", "rev-vdW-DF2 force constants of an adsorbate by finite differences in our DFT code (58 atoms): 206 s on 16 vCPUs (AMD EPYC)."]}